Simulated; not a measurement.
{"formula": "CsAgRuCl6", "space_group": "C2", "property": "effective masses", "method": {"name": "r²SCAN+rVV10 without spin–orbit coupling or phonons, as the bare bands' conductivity masses, averaged over each edge's carriers at 300 K", "program": "The DFT code and BoltzTraP2 26.3.1"}, "notes": ["A carrier's mass is the harmonic mean over directions.", "The distance to the next band is the least at one k-point, among the states within 0.1 eV of the edge.", "The moments are held in their order, which a real crystal may have lost at 300 K. Another order, even of nearly the same energy, can halve or double a heavy mass.", "Values are capped at 50 mₑ. A heavier mass is only rough, and the interpolation's noise can make it far too light.", "The remaining notes are on the crystal's structure and ground state.", "Without a U, the gap in r²SCAN+rVV10 of a compound with moments on an open d shell can be several times too narrow.", "r²SCAN+rVV10 can choose the wrong magnetic order, or give one to a crystal that really has none."], "caution": "Some of these results are doubtful; see the notes after them.", "values": {"electron_mass_mₑ": 23, "electron_masses_by_direction_mₑ": {"at 20° from [101]": 10, "at 15° from [10−1]": 34, "along b": "over 50"}, "electron_density_of_states_mass_mₑ": 11, "effective_density_of_conduction_states_at_300_K_per_cm3": 9.3e+20, "distance_to_the_next_conduction_band_of_its_spin_eV": 0.0, "hole_mass_mₑ": 5.1, "hole_masses_by_direction_mₑ": {"along a": 1.8, "along c": 30, "along b": "over 50"}, "hole_density_of_states_mass_mₑ": 6.3, "effective_density_of_valence_states_at_300_K_per_cm3": 3.9e+20, "distance_to_the_next_valence_band_of_its_spin_eV": 0.21}, "structure": {"cell": {"a": 6.877, "b": 11.06, "c": 7.424, "beta": 92.05}, "sites": [["Cs", "2a", 0, 0, 0], ["Ag", "2b", 0, 0.6852, 0.5], ["Ru", "2b", 0, 0.3276, 0.5], ["Cl", "4c", 0.1537, 0.4783, 0.6677], ["Cl", "4c", 0.1712, 0.1818, 0.6699], ["Cl", "4c", 0.2497, 0.3187, 0.2909]], "relaxed_in": "r²SCAN+rVV10", "starting_structure": "a calculated one from the Alexandria database"}, "ground_state": {"method": "r²SCAN+rVV10", "program": "dft", "energy_above_hull_meV_per_atom": 80, "magnetic_order": "antiferromagnetic"}, "notes_on_the_results": {"notes": ["Electrons: 10.1 mₑ at 20° from [101], 34.5 at 15° from [10−1] and over 340 along b, with a harmonic mean of 22.9. Their density-of-states mass, with all bands and valleys, is 11.2 mₑ. At the edge's own wavevector, the next band of its spin lies 0.08 eV higher. Among the states within 0.1 eV of the edge, that vertical distance falls to zero.", "Holes: 1.81 mₑ along a, 30.1 along c and 170 along b, with a harmonic mean of 5.07. Their density-of-states mass, with all bands and valleys, is 6.26 mₑ. At the edge's own wavevector, the next band of its spin lies 0.31 eV lower. Among the states within 0.1 eV of the edge, that vertical distance falls to about 0.21 eV.", "HSE06 puts a band edge in another valley, so the masses may differ from these.", "The gap of these bands, 0.37 eV, is well under HSE06's, 1.54, so their edges may be other states than the real ones, or have other shapes.", "The magnetic cell is twice as large as the crystal's primitive cell. That folds the bands, so the next band can be the same one, brought from another wavevector.", "The remaining notes are on the crystal's structure and ground state.", "The crystal's relaxation began in space group P312 with 9 atoms in the primitive cell, and didn't keep that symmetry.", "The pattern of the opposed spins is in doubt, since the order that was lowest in rougher runs seems to lack a change of structure by which the ground state gained.", "Against the structure on which the magnetic orders were first compared, the lowest one's relaxation strains the crystal by up to 4.1% and shifts atoms by up to 0.33 Å.", "The ground state leaves out spin–orbit coupling, which is strong on Ru, and can change or remove the moments, and with them the order and any gap."], "on_the_method": {"known_error": "We have no test on magnets or on bands as narrow as its electrons' and holes', whose masses depend strongly on the functional, and whose real carriers often hop as small polarons."}}, "run_times": {"this_property": ["r²SCAN+rVV10 single point with band energies, 4 runs (18 atoms, 96 k-points, spin-polarised): from 1.8 min (bands at 39 k-points) to 8.7 min (bands at 320 k-points) on 16 vCPUs (Intel Xeon), summing to 20 min.", "BoltzTraP2, band interpolation and Boltzmann transport (18 atoms, 12 bands, 217 irreducible k-points): 4 s on 4 vCPUs (AMD EPYC).", "Together these used 5.3 vCPU-hours."]}}